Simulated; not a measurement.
{"formula": "Ac2PuO6", "space_group": "Pnnm", "property": "refractive index and optical absorption", "method": {"name": "r²SCAN by independent particles, moved to HSE06's gap, without excitons, local fields, phonons or spin–orbit coupling", "program": "dft", "known_error": "We have no test on magnets, and in our tests on 54 other crystals with direct gaps over 1.2 eV, it missed the refractive index measured below the gap by 3% on average."}, "notes": ["Spin–orbit coupling, which is left out, splits a partly filled f shell, and may change the gap and this spectrum markedly.", "The onsets share the error of HSE06's gap. We have no test on such magnets, and in our tests on four magnetic dioxides of actinides HSE06 missed the measured gap by 0.3 eV on average.", "Coordinates of k are in the reciprocal axes of the conventional cell.", "The remaining notes are on the crystal's structure and ground state.", "A partly filled 5f shell has several states in r²SCAN, and a calculation can end in one that is up to 0.1 eV per atom above the lowest, with another gap and another ranking of the magnetic orders.", "r²SCAN puts the filled 5f levels of plutonium too high and the empty ones too low, so the real gap may be much wider than r²SCAN's, as it was by 1.5 to 2 eV in our tests of three dioxides.", "r²SCAN can choose the wrong magnetic order, or give one to a crystal that really has none."], "caution": "Some of these results are doubtful; see the notes after them.", "values": {"refractive_index_at_long_wavelengths": 1.89, "electronic_permittivity": 3.59, "refractive_index_at_589_nm": 1.94, "refractive_index_at_589_nm_by_polarisation": {"along a": 1.98, "along b": 1.91, "along c": 1.93}, "birefringence_at_long_wavelengths": 0.071, "birefringence_at_589_nm": 0.073, "abbe_number": 25, "onset_of_direct_absorption_at_1_per_μm_eV": 2.98, "onset_above_band_gap_eV": 0.22, "onset_of_direct_absorption_at_10_per_μm_eV": 4.37, "direct_absorption_at_589_nm_per_μm": 0, "efficiency_of_an_ideal_solar_cell_0.5_μm_thick_by_direct_absorption_percent": 2.7}, "structure": {"cell": {"a": 6.066, "b": 6.174, "c": 9.627}, "sites": [["Ac", "4e", 0, 0, 0.2803], ["Pu", "2c", 0, 0.5, 0], ["O", "4g", 0.2801, 0.3395, 0], ["O", "8h", 0.151, 0.6907, 0.1561]], "relaxed_in": "r²SCAN", "starting_structure": "a calculated one from the Alexandria database"}, "ground_state": {"method": "r²SCAN", "program": "dft", "energy_above_hull_meV_per_atom": 57, "magnetic_order": "ferromagnetic", "kind_of_order_is_decided_in_this_method": false}, "notes_on_the_results": {"notes": ["Every transition is moved up by 1.87 eV, which makes the least direct gap 2.79 eV, as in HSE06. The band gap in HSE06 is 2.77 eV, and without phonons nothing is absorbed between the two.", "The transition across r²SCAN's least direct gap, at the zone-boundary point k = (0.5, 0, 0.5), is forbidden or nearly so: its Kane energy 2|p|²/m is under 0.01 eV. No transition at that point up to 3.0 eV higher has a mean Kane energy of 1 eV.", "Some polarisation reaches 1 per μm at 2.95 eV, but from 3.20 to 3.69 eV none does, and only at 4.02 eV do they all. By axis, it is first reached at 3.03 eV along a, 3.96 eV along b and 2.95 eV along c. In between, the strongest absorption falls back to 0.00 per μm, at 3.40 eV.", "Up to 10 eV, the mean ε₂, smoothed by 0.1 eV, has 5 peaks, of which the lowest in energy and the most prominent are 1.1 at 4.4 eV, 3.4 at 7.3 eV, 4.5 at 8.4 eV and 3.5 at 9.5 eV.", "Sunlight (AM1.5G) offers 3.4 mA/cm² above the band gap of 2.77 eV, of which a film 500 nm thick on a mirror, with no reflection at its front, absorbs 1.2. With only the radiative loss of a perfect absorber with that gap, a film's efficiency would be 2.7%. That is as uncertain as the absorption near the edge.", "The shift exceeds the gap that it corrects, so the strength of the absorption near the edge is uncertain. Where that absorption is strong, the index is uncertain too, even at long wavelengths. In a magnet one shift for all transitions is crude, and those within an ion's own shell, which colour many such crystals, are missing. With Pu, spin–orbit coupling could lower the edge by anything from almost nothing to about 1.2 eV, and no value from this spectrum is corrected for that. If p, d or f levels of Pu form a band edge, spin–orbit coupling mixes them, which can brighten a weak or forbidden transition, though not one that parity forbids, and can shrink the spread between polarisations. r²SCAN misplaces the f levels of Pu, so the transitions from or to them are unreliable.", "A weaker band lies below the main absorption, and the onset at 1 per μm may be either's.", "The remaining notes are on the crystal's structure and ground state.", "The ground state's moments on plutonium are the spins alone, without the orbital moments that spin–orbit coupling brings. The real moments on plutonium, and their order, may be quite different, or they may vanish.", "The magnetic order is undecided, since the lowest states are too close to rank with confidence.", "The gap depends on the order: in r²SCAN and on the same k-points, another state, with opposed spins and no net moment, has a gap that is 0.18 eV wider."]}, "run_times": {"this_property": ["HSE06 single point with band energies, 2 runs (18 atoms, 18 k-points, bands at 9 k-points, spin-polarised): 21 to 23 min each on 32 vCPUs (Intel Xeon).", "PBEsol+U single point, 2 runs (18 atoms, 8 k-points, spin-polarised): 8 to 25 s each on 4 vCPUs (AMD EPYC).", "PBEsol+U search for the lowest filling of the orbitals (18 atoms, 8 k-points, spin-polarised, light settings): 91 s on 4 vCPUs (AMD EPYC).", "r²SCAN single point with independent-particle optics, 2 runs (18 atoms, 108 k-points, spin-polarised): 68 s (1 k-point for the optics, 98 empty bands) and 15 min (142 empty bands, k·p interpolation between the k-points) on 16 vCPUs (AMD EPYC).", "Together these used 28 vCPU-hours."]}}